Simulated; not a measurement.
{"formula": "AlTi2V2S8", "space_group": "Imm2", "property": "band gap and magnetic moments under pressure", "method": {"name": "r²SCAN, from cells of slightly less and more volume with the shape and atoms relaxed, at 0 K", "program": "dft", "known_error": "In our tests of r²SCAN on nine mostly stiff crystals without moments, the gap's dE/d ln V was on average 1.0 eV from the measured one and its dE/dP 7 meV per GPa, though a soft crystal's error per GPa can be many times that, and those tests say nothing of a magnet's slopes."}, "notes": ["The remaining notes are on the crystal's structure and ground state.", "r²SCAN can choose the wrong magnetic order, or give one to a crystal that really has none."], "caution": "The crystal's structure or ground state is in some doubt; see the notes after the results.", "structure": {"cell": {"a": 6.974, "b": 7.026, "c": 9.964}, "sites": [["Al", "2a", 0, 0, 0], ["Ti", "4d", 0, 0.2284, 0.3862], ["V", "4c", 0.2193, 0, 0.6069], ["S", "4c", 0.2437, 0, 0.3674], ["S", "4c", 0.2578, 0, 0.8594], ["S", "4d", 0, 0.2557, 0.6175], ["S", "4d", 0, 0.271, 0.1255]], "relaxed_in": "r²SCAN", "starting_structure": "a guess, made by putting other elements into another crystal's structure, and relaxing or resizing it with learned potentials"}, "values": {"gap_slope_with_pressure_meV_per_GPa": -21.1, "gap_slope_with_log_volume_eV": 1.5, "least_direct_gap_slope_with_log_volume_eV": 1.5, "log_moment_slope_with_log_volume": 0.21, "hydrostatic_bulk_modulus_GPa": 70.9}, "ground_state": {"method": "r²SCAN", "program": "dft", "energy_above_hull_meV_per_atom": 0, "band_gap_eV": 0.12, "magnetic_order": "antiferromagnetic"}, "notes_on_the_results": {"notes": ["With 1% less and more volume (steps of 0.01 in ln V), and the shape and atoms relaxed, in the same magnetic order, the pressure changes by +0.72 and −0.69 GPa, which is a bulk modulus of 70.9 GPa. Each 1% of volume changes a by 0.34%, b by 0.31% and c by 0.35%.", "The r²SCAN gap changes by −15 meV when squeezed and by +15 meV when stretched, so dE/d ln V is 1.50 eV and dE/dP is −21.1 meV per GPa.", "The gap stays direct, so the least direct gap has nearly the same slope.", "The integral of the spin density's size, which is 0.44 μB per atom, changes by −0.21% when squeezed and by +0.20% when stretched, so d ln m/d ln V is 0.21.", "The remaining notes are on the crystal's structure and ground state.", "Calculated moments can open a gap as narrow as this crystal's in one that is really a metal, as r²SCAN's do in TaSe₂, though a real gap may also be wider."]}, "run_times": {"this_property": ["r²SCAN relaxation in a fixed cell, 6 runs (26 atoms, 90 k-points, spin-polarised): from 24 s (1 step) to 1.9 min (5 steps) on 16 vCPUs, summing to 5.8 min.", "r²SCAN single point with band energies, 3 runs (26 atoms, 90 k-points, bands at 73 k-points, spin-polarised): 52 to 64 s each on 16 vCPUs (AMD EPYC), summing to 2.8 min.", "Together these used 2.3 vCPU-hours."]}}